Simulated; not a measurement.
{"material": "Hf(0001) on SiC(11−20) (4H structure)", "family": "metal films on ceramics with which they would react", "design": {"metal": "Hf(0001)", "substrate": "4H-SiC(11-20)"}, "interface": "Hf(0001) on SiC(11−20) (4H structure)", "metal_structure": "hcp", "model": "A clean film on a clean face, at 0 K. It is strained to a common cell with at least six of its atoms to a layer, and never to a smaller one or a multiple of that, even where the two lattices match, so it usually meets the face at many different sites. The work of adhesion is the work to part them, or twice the metal's surface energy if that is less. The contact angle follows from it by the Young–Dupré equation.", "method": "r²SCAN+rVV10 with PAW at 450 eV, in the DFT code. The learned potential PET-MAD searched for the face's reconstruction and the film's placing, and DFT relaxed the lowest that it found, with the ceramic's lower half held and the film's outer layers rigid. There is no dipole correction. Each material's crystal and surface energy, and an insulator's band edges, were calculated once beforehand, and aren't among this design's timed runs.", "check_against_measurements": {"summary": "This method failed its check. On 45 pairs that would react, changes in the work of adhesion were 1.3 J/m² from those of liquid drops, mostly read at second hand, where 0.45 was allowed and predicting none gives 0.94. Under half of the large changes had the right sign. The drops' works were divided by 0.78, for temperature. A real drop lies on the products of its reaction, while this film lies on the unreacted crystal. The angle was not scored, and the height and any barrier are unchecked.", "properties": {}}, "work_of_adhesion_J_per_m2": 4.32, "work_to_part_J_per_m2": 4.32, "work_to_part_before_sides_relax_J_per_m2": 5.02, "work_to_part_by_PET_MAD_J_per_m2": 3.93, "given_back_as_sides_relax_J_per_m2": {"film": 0.1, "ceramic": 0.6}, "contact_angle_degrees": 6, "metal_surface_energy_J_per_m2": 2.17, "ceramic_surface_energy_mean_of_both_faces_J_per_m2": 3.26, "first_layer_above_highest_ceramic_atom_angstrom": 1.96, "first_layer_to_nearest_ceramic_atom": {"Hf–Si": {"least_angstrom": 2.68, "mean_angstrom": 2.81, "film_atoms": 6, "film_atoms_near_the_least": 5, "near_means_within_angstrom": 0.35}, "Hf–C": {"least_angstrom": 2.22, "mean_angstrom": 2.4, "film_atoms": 6, "film_atoms_near_the_least": 5, "near_means_within_angstrom": 0.35}}, "in_the_top_angstrom_of_a_cell_of_the_bare_face": "4 C and 4 Si", "area_angstrom2": 53.6, "film_principal_strains": [0.0533, -0.0349], "angle_as_laid_between_film_shortest_in_plane_bond_and_face_shortest_repeat_degrees": 32.2, "k_mesh": [5, 3, 1], "electron_barrier_with_HSE06_edges_eV": 1.43, "ceramic_HSE06_gap_on_its_mesh_eV": 3.14, "barrier_range_over_the_middle_atoms_eV": 0.23, "barrier_definition": "The bulk's HSE06 conduction edge, lined up on the electrostatic potential at the slab's middle atoms, less the slab's r²SCAN+rVV10 Fermi level. The range is the span of those atoms' line-ups. That span is between single sites of a thin, relaxed slab, and isn't the mean's error. In 173 test designs the innermost atoms alone moved the mean by at most about 0.25 eV.", "bulk_HSE06_and_r2SCAN_edges_seconds_on_16_CPUs": 20, "crystals": ["SiC is indexed in P63mc, with a = 3.075 Å, c = 10.067 Å, as DFT relaxed it. It started from the Materials Project's entry mp-11714, which PET-MAD relaxed first."], "structure_relaxed_by_PET_MAD": {"cell_angstrom": [[5.326, 0.0, 0.0], [0.0, 10.067, 0.0], [0.0, 0.0, 28.368]], "elements": ["Si", "Si", "Si", "Si", "C", "C", "C", "C", "Si", "Si", "Si", "Si", "C", "C", "C", "C", "Si", "Si", "Si", "Si", "C", "C", "C", "C", "Si", "Si", "Si", "C", "C", "C", "Si", "C", "Si", "Si", "Si", "Si", "C", "C", "C", "C", "Si", "Si", "C", "C", "Si", "Si", "C", "C", "Hf", "Hf", "Hf", "Hf", "Hf", "Hf", "Hf", "Hf", "Hf", "Hf", "Hf", "Hf", "Hf", "Hf", "Hf", "Hf", "Hf", "Hf", "Hf", "Hf", "Hf", "Hf", "Hf", "Hf"], "positions_angstrom": [[2.496, 9.962, 5.727], [2.832, 4.929, 5.728], [4.251, 7.463, 5.771], [1.077, 2.43, 5.772], [2.67, 8.221, 5.5], [2.658, 3.188, 5.5], [4.407, 5.729, 5.589], [0.92, 0.696, 5.589], [5.321, 0.018, 7.027], [0.006, 5.052, 7.027], [1.783, 7.565, 6.996], [3.544, 2.532, 6.996], [0.022, 8.208, 7.049], [5.305, 3.175, 7.049], [1.762, 5.681, 7.034], [3.565, 0.648, 7.034], [2.663, -0.0, 8.603], [2.663, 5.033, 8.603], [4.438, 7.549, 8.603], [0.888, 2.516, 8.603], [2.663, 8.18, 8.603], [2.663, 3.146, 8.603], [4.438, 5.656, 8.603], [0.888, 0.623, 8.603], [-0.004, 0.003, 10.131], [0.006, 5.038, 10.131], [1.785, 7.541, 10.132], [0.013, 8.182, 10.152], [-0.014, 3.149, 10.146], [1.785, 5.651, 10.147], [3.54, 2.51, 10.133], [3.544, 0.62, 10.138], [2.65, -0.008, 11.688], [2.68, 5.026, 11.702], [4.474, 7.563, 11.721], [0.852, 2.529, 11.711], [2.692, 8.177, 11.663], [2.629, 3.144, 11.666], [4.453, 5.673, 11.67], [0.881, 0.638, 11.669], [5.29, 10.059, 13.168], [0.045, 5.006, 13.154], [0.019, 8.17, 13.298], [5.299, 3.144, 13.267], [1.779, 7.517, 13.159], [3.542, 2.466, 13.154], [1.834, 5.626, 13.237], [3.515, 0.583, 13.197], [6.508, 2.312, 15.141], [9.175, 0.789, 15.416], [6.593, 5.817, 15.432], [9.256, 4.087, 15.305], [6.587, 9.097, 15.341], [9.27, 7.388, 15.111], [7.292, 3.977, 17.748], [9.984, 2.451, 17.81], [7.326, 7.488, 17.86], [9.889, 5.767, 17.81], [7.227, 0.738, 17.811], [9.946, 9.005, 17.741], [6.502, 2.41, 20.354], [9.164, 0.732, 20.354], [6.502, 5.766, 20.354], [9.164, 4.088, 20.354], [6.502, 9.121, 20.354], [9.164, 7.443, 20.354], [7.389, 4.088, 22.868], [10.052, 2.41, 22.868], [7.389, 7.443, 22.868], [10.052, 5.766, 22.868], [7.389, 0.732, 22.868], [10.052, 9.121, 22.868]]}, "structure_relaxed_by_DFT": {"cell_angstrom": [[5.326, 0.0, 0.0], [0.0, 10.067, 0.0], [0.0, 0.0, 28.368]], "elements": ["Si", "Si", "Si", "Si", "C", "C", "C", "C", "Si", "Si", "Si", "Si", "C", "C", "C", "C", "Si", "Si", "Si", "Si", "C", "C", "C", "C", "Si", "Si", "Si", "C", "C", "C", "Si", "C", "Si", "Si", "Si", "Si", "C", "C", "C", "C", "Si", "Si", "C", "C", "Si", "Si", "C", "C", "Hf", "Hf", "Hf", "Hf", "Hf", "Hf", "Hf", "Hf", "Hf", "Hf", "Hf", "Hf", "Hf", "Hf", "Hf", "Hf", "Hf", "Hf", "Hf", "Hf", "Hf", "Hf", "Hf", "Hf"], "positions_angstrom": [[2.496, 9.962, 5.727], [2.832, 4.929, 5.728], [4.251, 7.463, 5.771], [1.077, 2.43, 5.772], [2.67, 8.221, 5.5], [2.658, 3.188, 5.5], [4.407, 5.729, 5.589], [0.92, 0.696, 5.589], [5.321, 0.018, 7.027], [0.006, 5.052, 7.027], [1.783, 7.565, 6.996], [3.544, 2.532, 6.996], [0.022, 8.208, 7.049], [5.305, 3.175, 7.049], [1.762, 5.681, 7.034], [3.565, 0.648, 7.034], [2.663, -0.0, 8.603], [2.663, 5.033, 8.603], [4.438, 7.549, 8.603], [0.888, 2.516, 8.603], [2.663, 8.18, 8.603], [2.663, 3.146, 8.603], [4.438, 5.656, 8.603], [0.888, 0.623, 8.603], [0.0, 0.006, 10.132], [0.003, 5.041, 10.129], [1.79, 7.547, 10.132], [0.017, 8.186, 10.156], [-0.019, 3.154, 10.148], [1.781, 5.656, 10.14], [3.535, 2.514, 10.128], [3.549, 0.624, 10.128], [2.654, -0.006, 11.674], [2.678, 5.03, 11.694], [4.475, 7.571, 11.731], [0.849, 2.533, 11.714], [2.694, 8.179, 11.655], [2.626, 3.147, 11.654], [4.45, 5.681, 11.659], [0.887, 0.642, 11.663], [5.297, 10.069, 13.164], [0.047, 5.023, 13.138], [0.032, 8.171, 13.319], [5.285, 3.153, 13.281], [1.813, 7.535, 13.178], [3.52, 2.469, 13.149], [1.845, 5.628, 13.237], [3.53, 0.594, 13.171], [6.482, 2.303, 15.163], [9.118, 0.773, 15.365], [6.593, 5.783, 15.412], [9.242, 4.102, 15.259], [6.537, 9.082, 15.33], [9.246, 7.388, 15.173], [7.25, 3.951, 17.681], [9.94, 2.423, 17.73], [7.295, 7.48, 17.773], [9.849, 5.762, 17.749], [7.191, 0.755, 17.749], [9.905, 9.034, 17.701], [6.528, 2.39, 20.296], [9.191, 0.712, 20.296], [6.528, 5.745, 20.296], [9.191, 4.067, 20.296], [6.528, 9.101, 20.296], [9.191, 7.423, 20.296], [7.416, 4.067, 22.809], [10.078, 2.39, 22.809], [7.416, 7.423, 22.809], [10.078, 5.745, 22.809], [7.416, 0.712, 22.809], [10.078, 9.101, 22.809]]}, "notes_on_the_results": {"warnings": ["By PET-MAD's energies of known phases, these two would react, by 0.82 eV an atom. This is their contact before any new phase has grown."]}, "run_times": ["search of a film's placings with PET-MAD (72 atoms): 55 s on 16 vCPUs (AMD EPYC).", "r²SCAN+rVV10 relaxation of a slab, 5 runs (24 to 72 atoms): 53 to 421 s each on 16 vCPUs (Intel Xeon).", "r²SCAN+rVV10 levels of a slab (72 atoms): 122 s on 16 vCPUs (Intel Xeon)."]}